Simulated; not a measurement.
{"conductor": "NiSi (MnP type)", "space_group": "Pnma", "boundary": "(111) twin boundary", "disorientation_deg": 83, "guest": "Cu in place of Ni", "series": ["The resistance that guests add to the (111) twin boundary of NiSi (MnP type)", "The resistance that Cu adds to conductors' grain boundaries"], "method": "Landauer transmission at zero bias between two semi-infinite perfect crystals, from plane-wave PAW DFT in our DFT code, in r²SCAN, PBEsol and LAK (the meta-GGA of Lebeda, Aschebrock and Kümmel), all on one structure. The junction's potential comes from a slab of 160 atoms, with about 15 Å or more of each crystal, k-points that span 38 Å or more, a Gaussian smearing of 0.1 eV and no search for lower electronic states. Each crystal's potential comes from a bulk run of its own. The plane waves fade out smoothly around 480 eV in r²SCAN, 360 eV in PBEsol and 570 eV in LAK. The conductance per area, G, is averaged over the electrons' energies at 300 K, with the atoms at rest, and is summed over 721 inequivalent k-points in r²SCAN, which the program refined. With G₁ and G₂ the perfect crystals' ballistic conductances, the specific resistance is 1/G − (1/G₁ + 1/G₂)/2, a formula that takes the arriving electrons' directions to be randomised. 1 fΩ m² is 10⁻¹⁵ Ω m². Those sizes and methods are of the cell with 2.63 guests per nm². The clean boundary has the same cutoffs, in its own repeat.", "structure_found_by": "The clean boundary is flat, ordered and at 0 K. 1,863 trials on interatomic potentials, ranked by the learned potential PET-MAD, proposed its forms, at the crystal's own composition. r²SCAN relaxed the best in a periodic bicrystal, whose boundaries are about 13 Å apart, and this is the lowest that ended soundly, or the simplest that ties with it. It was then set between two perfect crystals at r²SCAN's lattice, which were held at the offset of that bicrystal's grains, and r²SCAN relaxed the 20 Å between them again, in a slab with about 7 Å or more of each. At 0.88 guests per nm², a learned potential proposed the guest's sites, r²SCAN relaxed 6 of them, and the lowest sound one was taken. Each denser cell starts from that site in a smaller repeat, with no new search, so it needn't be the lowest form at its coverage, and whether it would form wasn't calculated. Every cell was relaxed as a bicrystal with guests at one of its two boundaries, whose grains could part and slide, and then between perfect crystals as the clean one was. The guests are an ordered array, and not a random one. The dilute guest had no moment over 0.1 μB, so no cell has spin.", "tests": "On 15 ordered grain boundaries in 11 conductors, 25 Å of each crystal in the slab changed the resistance by at most 0.5%. Relaxing a region about 10 Å thicker around each of those boundaries changed its resistance by at most 2%. As a second code, SIESTA with TBtrans repeated 200 of our smaller ordered boundaries in PBEsol, on the same structures and by the same formula. Of those, 95 had a guest, and 183 were drawn at random. It gave no result on 2 more. Our DFT code's whole resistance differed from SIESTA's by a median 1.3%, and by at most 20%. In seven null tests, in which the guest was the host's own atom in a shaken supercell, the resistance came within 1.5% of the clean boundary's, and our margin for a real change is twice that. Without the refined run, what the guests add in the main method moved by a median 0.2% of the clean boundary's resistance, and by at most 3%, in 51 cells of 19 cases. A null test at copper's coherent twin was then 3.6% off, so without that run the margin is 7% at a boundary that reflects under a tenth.", "lab_check": "We found no usable measurement of what a known amount of an impurity adds to a boundary's resistance. On elemental metals' clean boundaries this method missed its lab check, as in earlier studies, since real polycrystals resisted up to several times as much.", "the_dilute_site": {"about": "In r²SCAN, PBEsol and RPBE, on r²SCAN's structures, scaled to each method's lattice, at a fixed length and at 0 K. A negative energy favours the boundary over the guest's lowest such site in the bulk. In 20 tests, twice the area moved such an energy by about 0.04 eV on average (3 to 6% of the mean size), and by 0.2 eV at most. The lab check above isn't of these energies.", "sort": "in place of Ni", "distance_from_the_boundary's_plane_A": 1.49, "segregation_energy_eV": {"r²SCAN": -0.54, "PBEsol": -0.52, "RPBE": -0.49}}, "by_coverage": [{"guests_per_nm2": 0.88, "guests'_spacing_along_their_rows_and_between_those_A": [10.1, 11.3], "doubts": ["Some of these results are doubtful; see the notes after them."], "results": {"r²SCAN": {"specific_resistance_fOhm_m2": 1.53, "conductance_per_fOhm_m2": 0.316, "perfect_crystal's_ballistic_conductance_per_fOhm_m2": 0.612, "percent_of_channels_reflected": 48.4, "program's_estimate_of_the_k_sum's_error_in_the_conductance_percent": 0.7}, "PBEsol": {"specific_resistance_fOhm_m2": 1.45, "conductance_per_fOhm_m2": 0.3266, "perfect_crystal's_ballistic_conductance_per_fOhm_m2": 0.621, "percent_of_channels_reflected": 47.4, "program's_estimate_of_the_k_sum's_error_in_the_conductance_percent": 0.7}, "LAK": {"specific_resistance_fOhm_m2": 1.6, "conductance_per_fOhm_m2": 0.3076, "perfect_crystal's_ballistic_conductance_per_fOhm_m2": 0.607, "percent_of_channels_reflected": 49.3, "program's_estimate_of_the_k_sum's_error_in_the_conductance_percent": 0.7}}, "clean_boundary's_specific_resistance_fOhm_m2": {"r²SCAN": 1.55, "PBEsol": 1.47, "LAK": 1.63}, "added_resistance_fOhm_m2": {"r²SCAN": -0.02, "PBEsol": -0.02, "LAK": -0.02}, "added_as_percent_of_the_clean": {"r²SCAN": -1, "PBEsol": -1, "LAK": -1}, "agreement": "The change is within our margin of 3% in every method.", "in_r²SCAN": {"guest's_neighbours_within_1.25_times_its_shortest_bonds_A": {"Si": [2.37, 2.38, 2.43, 2.43, 2.47], "Ni": [2.58, 2.63, 2.65, 2.73]}, "widening_over_the_clean_boundary_A": 0.01, "grains'_slide_from_the_start_A": 0.01, "largest_change_in_a_distance_under_3.5_A_from_the_start_A": 0.03, "guest's_Bader_charge_e": "left out, as the program doubted its basins"}, "notes_on_the_results": {"doubts": ["In r²SCAN and PBEsol and LAK this cell or the clean one lacks the second, refined self-consistent run, so their difference is less sure."]}}, {"guests_per_nm2": 2.63, "guests'_spacing_along_their_rows_and_between_those_A": [6.1, 6.2], "doubts": ["Some of these results are doubtful; see the notes after them."], "results": {"r²SCAN": {"specific_resistance_fOhm_m2": 1.45, "conductance_per_fOhm_m2": 0.3239, "perfect_crystal's_ballistic_conductance_per_fOhm_m2": 0.612, "percent_of_channels_reflected": 47.1, "program's_estimate_of_the_k_sum's_error_in_the_conductance_percent": 0.7}, "PBEsol": {"specific_resistance_fOhm_m2": 1.38, "conductance_per_fOhm_m2": 0.3339, "perfect_crystal's_ballistic_conductance_per_fOhm_m2": 0.621, "percent_of_channels_reflected": 46.2, "program's_estimate_of_the_k_sum's_error_in_the_conductance_percent": 0.7}, "LAK": {"specific_resistance_fOhm_m2": 1.52, "conductance_per_fOhm_m2": 0.3157, "perfect_crystal's_ballistic_conductance_per_fOhm_m2": 0.607, "percent_of_channels_reflected": 48.0, "program's_estimate_of_the_k_sum's_error_in_the_conductance_percent": 0.7}}, "clean_boundary's_specific_resistance_fOhm_m2": {"r²SCAN": 1.55, "PBEsol": 1.47, "LAK": 1.63}, "added_resistance_fOhm_m2": {"r²SCAN": -0.1, "PBEsol": -0.09, "LAK": -0.11}, "added_as_percent_of_the_clean": {"r²SCAN": -6, "PBEsol": -6, "LAK": -7}, "agreement": "All 3 methods with a value have it lower the resistance, by 6% to 7%.", "in_r²SCAN": {"guest's_neighbours_within_1.25_times_its_shortest_bonds_A": {"Si": [2.38, 2.38, 2.43, 2.43, 2.47], "Ni": [2.58, 2.63, 2.64, 2.74]}, "widening_over_the_clean_boundary_A": 0.04, "grains'_slide_from_the_start_A": 0.05, "largest_change_in_a_distance_under_3.5_A_from_the_start_A": 0.08, "guest's_Bader_charge_e": "left out, as the program doubted its basins"}, "notes_on_the_results": {"doubts": ["In r²SCAN and PBEsol and LAK this cell or the clean one lacks the second, refined self-consistent run, so their difference is less sure."]}}], "the_boundary": {"about": "In r²SCAN, for the clean boundary in the periodic bicrystal. A bond joins unlike atoms within 2.94 Å. An atom is disturbed if its neighbours lie, as a root mean square, over a tenth of the shortest bond from their places in either grain.", "lattice_constants_A": [5.111, 3.345, 5.569], "energy_J_m2": 0.748, "excess_volume_A3_per_A2": 0.21, "repeat's_area_A2": 38.1, "the_boundary's_plane_is": "a mirror", "disturbed_atoms_per_nm2": 36.8, "net_bonds_missing_per_nm2": 10.5, "shortest_distances_A": {"bicrystal": {"Ni–Ni": 2.59, "Ni–Si": 2.23, "Si–Si": 2.27}, "bulk": {"Ni–Ni": 2.64, "Ni–Si": 2.26, "Si–Si": 2.65}}}, "structure_at_2.63_guests_per_nm2": {"guest's_place_among_the_atoms_between_counted_from_0": 26, "repeat_in_the_plane_A": [[6.1081, 0.0, 0.0], [-1.8314, 6.2326, 0.0]], "lower_crystal": {"fills_the_heights_below_A": 2.599, "vectors_A": [[6.1081, 0.0, 0.0], [-1.8314, 6.2326, 0.0], [-1.8314, 1.2567, 2.5006]], "atoms_A": [["Ni", -0.735, -0.011, 2.466], ["Ni", 0.422, 3.714, 3.678], ["Ni", 2.56, 3.734, 5.234], ["Ni", 1.403, 0.009, 4.022], ["Si", -0.003, 3.217, 1.379], ["Si", -0.31, 1.536, 4.236], ["Si", 1.829, 0.506, 6.32], ["Si", 2.135, 2.187, 3.463]]}, "atoms_between_A": [["Ni", 4.393, 2.473, 2.73], ["Si", 2.139, 2.179, 3.465], ["Ni", 0.425, 3.706, 3.677], ["Si", 1.83, 5.475, 3.818], ["Si", 4.275, 4.469, 3.873], ["Ni", 1.408, 0.003, 4.023], ["Si", -0.31, 1.529, 4.238], ["Ni", 3.546, 1.237, 4.969], ["Ni", 2.564, 3.728, 5.235], ["Si", 0.302, 3.429, 5.956], ["Ni", -1.407, 4.96, 6.166], ["Si", 1.827, 0.496, 6.312], ["Si", 2.453, 5.722, 6.397], ["Ni", 5.675, 1.258, 6.532], ["Si", 3.967, 2.787, 6.747], ["Ni", 1.708, 2.495, 7.461], ["Ni", 0.729, 4.969, 7.713], ["Si", 4.568, 4.7, 8.456], ["Ni", 2.844, 6.219, 8.737], ["Si", -0.008, 1.725, 8.824], ["Si", 2.445, 0.743, 8.838], ["Ni", 3.842, 2.532, 9.041], ["Si", 2.133, 4.051, 9.22], ["Ni", -0.142, 3.705, 9.935], ["Ni", 0.752, -0.004, 10.221], ["Si", 2.811, 5.841, 11.092], ["Cu", 2.872, 1.202, 11.227], ["Si", 0.574, 1.978, 11.38], ["Ni", 2.084, 3.653, 11.429], ["Si", 4.327, 3.069, 11.444], ["Si", 0.315, 5.151, 11.615], ["Ni", 5.022, 1.234, 12.733], ["Ni", 4.16, 4.94, 12.796], ["Si", 0.334, 5.261, 13.881], ["Ni", 2.049, 3.7, 14.041], ["Si", 4.264, 2.993, 14.061], ["Si", 0.609, 1.985, 14.074], ["Ni", 2.838, 1.211, 14.334], ["Si", 2.739, 5.906, 14.405], ["Ni", 0.679, 0.005, 15.235], ["Ni", -0.18, 3.727, 15.499], ["Si", 2.097, 4.067, 16.247], ["Ni", 3.814, 2.553, 16.435], ["Si", 2.412, 0.769, 16.57], ["Si", -0.046, 1.754, 16.635], ["Ni", 4.647, 0.009, 16.75], ["Si", 4.537, 4.714, 16.999], ["Ni", 0.688, 4.999, 17.738], ["Ni", 1.669, 2.51, 17.994], ["Si", 3.927, 2.81, 18.718], ["Ni", 5.635, 1.281, 18.931], ["Si", 2.41, 5.745, 19.065], ["Si", 1.786, 0.517, 19.137], ["Ni", -1.447, 4.983, 19.291], ["Si", 0.263, 3.453, 19.496], ["Ni", 2.52, 3.751, 20.223], ["Ni", 3.499, 1.261, 20.486], ["Si", -0.354, 1.553, 21.22], ["Ni", 1.364, 0.026, 21.434], ["Si", 4.231, 4.492, 21.584], ["Si", 1.786, 5.499, 21.639], ["Ni", 0.38, 3.73, 21.778], ["Si", 2.093, 2.202, 21.992], ["Ni", 4.349, 2.496, 22.727]], "upper_crystal": {"fills_the_heights_above_A": 22.858, "vectors_A": [[-6.1081, 0.0, 0.0], [1.8314, -6.2326, 0.0], [1.8314, -1.2567, 2.5006]], "atoms_A": [["Ni", 2.516, 3.757, 20.223], ["Ni", 1.359, 0.032, 21.435], ["Ni", -0.779, 0.011, 22.991], ["Ni", 0.378, 3.737, 21.779], ["Si", 1.784, 0.529, 19.137], ["Si", 2.091, 2.21, 21.994], ["Si", -0.047, 3.24, 24.077], ["Si", -0.354, 1.559, 21.221]]}}, "run_times": ["r²SCAN relaxation between two leads, in our DFT code (110 atoms): 18 s on one H200.", "r²SCAN relaxation of a bicrystal and its third vector, in our DFT code, 4 runs (80 to 240 atoms): 52 to 251 s each on 32 vCPUs (AMD EPYC, AMD EPYC 9755).", "r²SCAN relaxation between two leads, in our DFT code, 2 runs (110 to 330 atoms): 139 to 545 s each on 32 vCPUs (AMD EPYC).", "r²SCAN transmission in our DFT code, 2 runs (160 to 480 atoms): 136 to 779 s each on one H100.", "PBEsol transmission in our DFT code, 2 runs (160 to 480 atoms): 120 to 519 s each on one H100.", "LAK transmission in our DFT code, 2 runs (160 to 480 atoms): 152 to 943 s each on one H100.", "r²SCAN transmission in our DFT code (160 atoms): 1,984 s on 32 vCPUs (AMD EPYC 9755).", "PBEsol transmission in our DFT code (160 atoms): 1,133 s on 32 vCPUs (Intel Xeon).", "LAK transmission in our DFT code (160 atoms): 3,006 s on 32 vCPUs (AMD EPYC 9755)."]}